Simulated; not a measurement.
{"kind": "a ferroelectric domain wall in a random alloy", "material": "Al₀.₉₅₄Sc₀.₀₄₆N", "phase": "wurtzite (P6₃mc), whose non-polar parent has flat hexagonal layers. That phase is assumed, and needn't be the stable one, nor switch in practice", "condition": "on its own relaxed lattice", "wall": "180° wall on (10-10), the zigzag inversion boundary IDB*", "method": "Plane-wave PAW DFT at 0 K, with no applied field and no zero-point energy, in the DFT code, whose builds are named with the runs below. The main method is r²SCAN+rVV10, on whose forces the structures were relaxed. The periodic cell has 216 sites and two walls, and is 24 Å long. It holds one random arrangement (number 1), with the guests spread evenly over the planes, and its lattice is the single domain's, relaxed in the host's shape. The wall's energy is the mean of four walls, from two cells in which the domains have changed places, so that the alloy's local preference for either domain cancels. One wall was then put at four places, 2.7 Å apart, which climbing elastic bands join, with the wall held flat, so that all the rows of atoms in one plane reverse together. A wall that moves row by row meets lower barriers. The learned potential PET-MAD proposed starts and steps. It relaxed 6 shaken copies of each single domain, 11 of each place of the wall and several starting paths for each band, and DFT tried the lowest. A copy of a single domain in which a row had reversed wasn't counted, though in a rich alloy one can be lower. The values in r²SCAN, PBEsol, LDA and HSE06 are single points on the main method's structures, stretched as each one's lattice of the pure host is, which tend to agree better than separate relaxations would. In a rich alloy the pure host's stretch leaves the other methods under stress. The DFT code's energies are on a shifted 2×2×1 k-mesh, at a cutoff of 540 eV (510 in HSE06). Its search for lower electronic states was on for each of those points, which were closed shells, without spin.", "numerical_checks": "One arrangement in a small cell is only a sample. Along one series of AlScN the wall's energy strayed from a smooth trend by up to about 20%. Barriers hold only for the cell that is named, since in AlN eight lone defects' effects on one changed by 100% of their mean size, on average, in a cell of twice the area.", "series": ["The 180° wall on (10-10), the zigzag inversion boundary IDB*, in AlN alloyed with Sc, in arrangement 1, changing the share of its Al that is replaced", "The 180° wall on (10-10), the zigzag inversion boundary IDB*, in AlN with about 4% of its Al replaced, in arrangement 1, changing the guests"], "lab_check": "No measured barrier or binding energy was found, nor any directly measured wall energy, so those are unchecked. The main method met five of six marks on walls' structure and gap, which were set beforehand. At GaN's (10-10) wall one domain's Ga layers lie 7.5 pm along c from the other's N layers, against a measured 8 ± 1 (7% less), and the wall expands by 4.7 pm, against 0 ± 4, which is the miss (1.7% of the planes' spacing; Labat et al., doi:10.1021/acsnano.5b03857). That plane is lower than (11-20), as is seen. The gap there is unchanged within 0.4%, where luminescence suggests a fall of 0.55% (arXiv:1607.04036). That met its mark only barely, so small changes of a gap shouldn't be trusted. In GaN with 31% Sc, the steps between facing columns are 2% larger for the metals, and 15% smaller for N, than those imaged in a film that its authors modelled at that share (arXiv:2312.08645).", "wall_energy_mJ_per_m2": {"r²SCAN+rVV10": 234, "r²SCAN": 223, "PBEsol": 228, "LDA": 240, "HSE06": 225}, "mean_barrier_of_the_three_steps_in_both_directions_mJ_per_m2": {"r²SCAN+rVV10": 524, "r²SCAN": 523, "PBEsol": 480, "LDA": 506, "HSE06": 518}, "agreement": "The methods agree on the sign of the wall's energy, and span 7% of the largest value. The methods agree on the sign of the mean barrier to one step of the wall, and span 8% of the largest value.", "frame": "The wall lies in the xy plane, with the domain A above it and B below, and a step moves it upwards, so that B grows. From the non-polar parent, A's cations are shifted against its anions towards +x, and B's towards −x, and at a 90° wall both towards +z as well. A row is a line of atoms along x.", "steps": [{"band": 1, "cations_in_the_rows_that_reverse": {"Al": 12}, "barrier_upwards_and_downwards_eV": {"r²SCAN+rVV10": [3.022, 3.022], "r²SCAN": [3.021, 3.021], "PBEsol": [2.795, 2.795], "LDA": [2.9, 2.9], "HSE06": [2.989, 2.99]}}, {"band": 2, "cations_in_the_rows_that_reverse": {"Al": 11, "Sc": 1}, "barrier_upwards_and_downwards_eV": {"r²SCAN+rVV10": [3.035, 3.138], "r²SCAN": [3.045, 3.142], "PBEsol": [2.77, 2.868], "LDA": [2.865, 2.971], "HSE06": [3.003, 3.101]}}, {"band": 3, "cations_in_the_rows_that_reverse": {"Al": 12}, "barrier_upwards_and_downwards_eV": {"r²SCAN+rVV10": [3.121, 3.007], "r²SCAN": [3.111, 3.004], "PBEsol": [2.884, 2.775], "LDA": [3.001, 2.885], "HSE06": [3.068, 2.957]}}], "in_r²SCAN+rVV10": {"lattice_Å": {"a": 3.124, "c": 4.984}, "shift_between_the_domains_as_a_share_of_the_pure_host's": 0.993, "wall's_area_in_the_cell_Å2": 93.4, "pure_host's_wall_energy_mJ_per_m2": 257, "bonds_and_charges": {"about": "An ion's neighbours are the counter-ions within 1.27 times the mean of its three shortest bonds.", "in_a_single_domain": {"Al": {"ions_by_number_of_neighbours": {"4": 103}, "shortest_mean_longest_bond_Å": [1.859, 1.892, 1.946], "least_and_most_Bader_charge": [2.5, 2.5]}, "N": {"least_and_most_Bader_charge": [-2.5, -2.34]}, "Sc": {"ions_by_number_of_neighbours": {"4": 5}, "shortest_mean_longest_bond_Å": [2.038, 2.051, 2.085], "least_and_most_Bader_charge": [1.88, 1.89]}}, "within_2.9_Å_of_the_walls": {"Al": {"ions_by_number_of_neighbours": {"4": 45}, "shortest_mean_longest_bond_Å": [1.841, 1.887, 1.993], "least_and_most_Bader_charge": [2.5, 2.51]}, "N": {"least_and_most_Bader_charge": [-2.51, -2.34]}, "Sc": {"ions_by_number_of_neighbours": {"4": 3}, "shortest_mean_longest_bond_Å": [2.02, 2.053, 2.128], "least_and_most_Bader_charge": [1.89, 1.89]}}}}, "gap_on_the_k-mesh,_which_misses_Γ,_in_a_single_domain_and_with_the_walls_eV": {"r²SCAN+rVV10": [5.24, 4.89], "HSE06": [6.14, 5.83]}, "structure_in_r²SCAN+rVV10": {"about": "The atoms within 2.9 Å of the plane where the domains were joined, in Å.", "cell": [[9.969, 0.0, 0.0], [0.0, 9.372, 0.0], [0.067, 1.56, 24.415]], "atoms": ["Al -0.366 6.237 -1.800", "N 2.729 6.236 -1.837", "Al -0.374 0.001 -1.805", "N 2.722 0.003 -1.799", "Al -0.368 3.133 -1.803", "N 2.736 3.133 -1.831", "Al 4.625 6.224 -1.770", "N 7.720 6.239 -1.806", "Al 4.627 0.026 -1.754", "N 7.715 0.002 -1.806", "Al 4.629 3.121 -1.793", "N 7.708 3.130 -1.822", "Al 2.124 7.784 -0.980", "N 0.202 7.810 -0.959", "Al 2.120 1.591 -0.974", "N 0.197 1.564 -0.954", "Al 2.157 4.683 -0.942", "N 0.232 4.684 -0.932", "Al 7.146 7.807 -0.951", "N 5.216 7.806 -0.929", "Al 7.143 1.567 -0.942", "N 5.219 1.580 -0.895", "Al 7.121 4.683 -0.944", "N 5.198 4.671 -0.905", "Al 0.306 7.777 0.927", "N 2.210 7.678 0.871", "Al 0.303 1.594 0.931", "N 2.206 1.694 0.876", "Al 0.343 4.686 0.953", "N 2.263 4.686 0.943", "Al 5.360 7.799 0.957", "N 7.282 7.804 0.934", "Al 5.364 1.578 0.974", "N 7.288 1.569 0.942", "Al 5.321 4.680 0.967", "N 7.240 4.685 0.934", "Sc 2.786 9.371 1.810", "N -0.199 9.370 1.824", "Al 2.846 3.153 1.810", "N -0.254 3.139 1.829", "Al 2.847 6.220 1.808", "N -0.255 6.235 1.827", "Al 7.845 9.370 1.812", "N 4.856 9.371 1.833", "Al 7.832 3.141 1.806", "N 4.741 3.124 1.840", "Al 7.830 6.233 1.801", "N 4.743 6.248 1.828"]}, "run_times": ["r²SCAN+rVV10 relaxation of the unit cell, with starts or steps proposed by the learned potential PET-MAD, and its Berry phases (4 atoms): 26 s on 8 vCPUs (AMD EPYC).", "r²SCAN+rVV10 relaxations and elastic bands of a clean wall in the DFT code, with starts or steps proposed by the learned potential PET-MAD (36 atoms): 259 s on 8 vCPUs (AMD EPYC).", "r²SCAN+rVV10 single points, with a search for lower electronic states, 2 runs (36 to 216 atoms): 39 to 1,747 s each on 8 vCPUs (AMD EPYC).", "r²SCAN+rVV10 relaxations of the alloy's two single domains, in the DFT code, with starts or steps proposed by the learned potential PET-MAD (216 atoms): 280 s on 8 vCPUs (AMD EPYC).", "r²SCAN+rVV10 relaxations of the alloy with the wall at one place, in the DFT code, with starts or steps proposed by the learned potential PET-MAD, 5 runs (216 atoms): 128 to 161 s each on 8 vCPUs (AMD EPYC).", "r²SCAN+rVV10 elastic bands of one step of the wall, in the DFT code, with starts or steps proposed by the learned potential PET-MAD, 3 runs (216 atoms): 910 to 1,053 s each on 8 vCPUs (AMD EPYC).", "r²SCAN relaxation of the unit cell, with starts or steps proposed by the learned potential PET-MAD, and its Berry phases (4 atoms): 22 s on 8 vCPUs (AMD EPYC).", "r²SCAN single points, with a search for lower electronic states (216 atoms): 1,151 s on 8 vCPUs (AMD EPYC).", "PBEsol relaxation of the unit cell, with starts or steps proposed by the learned potential PET-MAD, and its Berry phases (4 atoms): 20 s on 8 vCPUs (AMD EPYC).", "PBEsol single points, with a search for lower electronic states (216 atoms): 261 s on 8 vCPUs (AMD EPYC).", "LDA relaxation of the unit cell, with starts or steps proposed by the learned potential PET-MAD, and its Berry phases (4 atoms): 17 s on 8 vCPUs (AMD EPYC).", "LDA single points, with a search for lower electronic states (216 atoms): 263 s on 8 vCPUs (AMD EPYC).", "HSE06 relaxation of the unit cell, with starts or steps proposed by the learned potential PET-MAD (4 atoms): 19 s on 8 vCPUs (AMD EPYC).", "HSE06 single points, with a search for lower electronic states (216 atoms): 128 s on one H200."]}